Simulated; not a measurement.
{"formula": "SrCu2O2", "space_group": "I4_1/amd", "property": "point defect", "of": {"defect": "Sr on Cu's site"}, "method": {"name": "HSE06 supercell at one k-point, with the atoms held where r²SCAN left them after a search in PBEsol, and corrected for its size", "program": "VASP 6.6.1, with our DFT code for the band gap and the permittivities, and pydefect 0.10.1 for the correction", "known_error": "This sort of defect wasn't checked systematically, but donors' levels deeper than 0.1 eV were 0.3 eV from measured ones on average, and anion vacancies' 0.5 eV."}, "notes": ["Charges from +1 to −1 were calculated, in a supercell of 50 atoms whose images lie 9.8 Å apart. There, at one mean-value k-point, away from Γ, VASP relaxed seven defect structures with PBEsol, and then, with r²SCAN, the best at each charge that the defect held. A relaxation stops, often at its first step in the second functional, once it is predicted to gain under 4 meV more in the first or 8 meV in the second, and that gain is counted. One that runs out of steps may have up to 50 meV left. The size correction (after Kumagai and Oba) uses a static permittivity of 8.8 to 15.9 by axis.", "Only the nearest neighbours are listed, so longer bonds may be left out.", "The remaining notes are on the crystal's structure and ground state.", "r²SCAN binds monovalent Cu in oxides too weakly against divalent Cu and the metal, by about 0.1 eV for each Cu atom in our test against measurement. So it makes Cu₂O unstable against CuO and Cu, though the real one is stable.", "r²SCAN puts Cu's and Ag's filled d levels too high, so such a compound's gap is typically 0.8 to 1.5 eV too narrow, and can close."], "caution": "Some of these results are doubtful; see the notes after them.", "structure": {"origin_choice": 2, "cell": {"a": 5.459, "c": 9.795}, "sites": [["Sr", "4a", 0, 0.75, 0.125], ["Cu", "8d", 0, 0, 0.5], ["O", "8e", 0, 0.25, 0.1251]], "relaxed_in": "r²SCAN", "starting_structure": "a calculated one from the Materials Project"}, "values": {"host_band_gap_eV": 3.19, "stable_charges": null, "transition_levels": [{"charges": "+1/0", "above_valence_band_eV": null, "below_conduction_band_eV": null}, {"charges": "0/-1", "above_valence_band_eV": null, "below_conduction_band_eV": null}]}, "ground_state": {"method": "r²SCAN", "program": "our DFT code", "energy_above_hull_meV_per_atom": 29, "magnetic_order": "none"}, "notes_on_the_results": {"notes": ["VASP then ran HSE06 on three of the defect's structures and on the perfect cell, with the atoms held. Those are the states that were stable in r²SCAN or might become so, and the hybrid hasn't tested any other charge. The valence-band top is the perfect cell's highest level, moved by r²SCAN's step from its k-point to the true top, and the gap of 3.2 eV is HSE06's by our DFT code.", "A carrier is widely spread in the hybrid. In so small a cell its exchange with itself and the size correction then make its level too deep, so that isn't settled.", "As the Fermi level rises through the gap, the defect's charge seems to go from +1 to 0, then −1. (+1/0) isn't settled, and came out 2.89 eV above the valence-band top and 0.30 eV below the conduction-band bottom. (0/−1) isn't settled, and came out 3.08 eV above the valence-band top and 0.11 eV below the conduction-band bottom.", "Counting from the valence-band top, the study from r²SCAN's energies, in the same gap, has (+1/−1) at 2.82 eV.", "At a charge of +1, it has 6 O at 2.39 to 2.79 Å and 3 Cu at 2.82 to 2.86 Å, where Cu had 2 O at 1.83 Å and 1 Cu at 2.73 Å, and lies 1.5 Å off the site, and 3 Cu atoms have moved 0.9 Å away from the defect's site. At a charge of 0, with one unpaired electron, it has 6 O at 2.41 to 2.72 Å and 3 Cu at 2.85 to 2.89 Å, where Cu had 2 O at 1.83 Å and 1 Cu at 2.73 Å, and lies 1.6 Å off the site, and 3 Cu atoms have moved 0.9 to 1.0 Å away from the defect's site. At a charge of −1, it has 6 O at 2.42 to 2.65 Å and 3 Cu at 2.86 to 2.93 Å, where Cu had 2 O at 1.83 Å and 3 Cu at 2.73 to 3.12 Å, and lies 1.6 Å off the site, and 3 Cu atoms have moved 1.0 Å away from the defect's site.", "At a charge of 0 and −1 a carrier has a wide orbital, which in so small a cell gains up to 0.18 eV too much by exchange with itself, so it may be bound that much less.", "HSE06 often makes so wide a gap too narrow, by a few tenths of an eV or, in the widest, by over 2 eV, so levels may lie further from one edge or both than is given, and one just inside the true gap may be missed."]}, "run_times": {"this_property": ["Our DFT code, r²SCAN single point (10 atoms, 75 k-points): 5 s on 4 vCPUs (Intel Xeon Platinum 8488C).", "Our DFT code, HSE06 single point (10 atoms, 75 k-points): 12 s on 16 vCPUs (AMD EPYC).", "Our DFT code, r²SCAN single point with band energies (10 atoms, 147 k-points, bands at 4 k-points): 7 s on 4 vCPUs (AMD EPYC).", "Our DFT code, r²SCAN DFPT Γ-point phonons, permittivity and Born charges with their ground state (10 atoms, 5×5×5 k-mesh, further k-points of its own for the field's response): 24 s on 16 vCPUs (AMD EPYC).", "pydefect, finite-size charge corrections, 10 runs: 2 to 3 s each on 4 vCPUs, summing to 24 s.", "Its runs, timed or not, include those on the perfect crystal, and the semilocal search for the defect's structures."]}}